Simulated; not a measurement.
{"formula": "C6H4O4N2·2H2O", "space_group": "P-1", "property": "band gap", "method": {"name": "HSE06, without phonons or spin–orbit coupling, but for the values that name the coupling", "program": "dft", "known_error": ""}, "notes": ["HSE06's band edges were sought on its k-mesh, at points where the ground state's bands lie at or near their edges, and where its own levels pointed to a narrower gap. So a place that symmetry doesn't fix is usually taken from those bands, and is only rough.", "Coordinates of k are in the reciprocal axes of the conventional cell.", "The remaining notes are on the crystal's structure and ground state.", "A measured crystal that otherwise matches it is reported with a distortion to a lower symmetry, which the calculated one lacks."], "structure": {"cell": {"a": 6.524, "b": 5.063, "c": 6.767, "alpha": 100.7, "beta": 118.34, "gamma": 98.13}, "sites": [["C", "2i", 0.1072, 0.9846, 0.2191], ["C", "2i", 0.1966, 0.2057, 0.1611], ["C", "2i", 0.2308, 0.9726, 0.4669], ["H", "2i", 0.2229, 0.5166, 0.8902], ["H", "2i", 0.2323, 0.7352, 0.6634], ["H", "2i", 0.3563, 0.3716, 0.2919], ["H", "2i", 0.4461, 0.7737, 0.0572], ["O", "2i", 0.1476, 0.7381, 0.4903], ["O", "2i", 0.311, 0.696, 0.8962], ["O", "2i", 0.3934, 0.1699, 0.6267], ["N", "2i", 0.0887, 0.2196, 0.9419]], "relaxed_in": "r²SCAN+rVV10", "starting_structure": "a measured one from the Crystallography Open Database"}, "values": {"band_gap_eV": 3.91, "gap_type": "indirect", "valence_top_at": "zone-boundary point k = (0.5, −0.5, 0)", "conduction_bottom_at": "zone-boundary point k = (0, 0.5, 0)", "least_direct_gap_eV": 3.98, "least_direct_gap_at": "near k = (−0.07, 0.21, 0.04)", "band_gap_with_spin_orbit_eV": 3.91}, "ground_state": {"method": "r²SCAN+rVV10", "program": "dft", "energy_above_hull_meV_per_atom": 164, "band_gap_eV": 2.7, "magnetic_order": "none"}, "notes_on_the_results": {"notes": ["Spin–orbit coupling doesn't change the gap in r²SCAN on this structure, and so is taken not to change HSE06's.", "The remaining notes are on the crystal's structure and ground state.", "Its volume ends 10% smaller than in the measured structure from which it began. The calculation leaves out thermal and zero-point expansion.", "The crystal's relaxation began in space group P-1 with 44 atoms in the primitive cell, and ended within 0.03 Å of a smaller cell in that group."]}, "run_times": {"this_property": ["HSE06 single point with band energies (22 atoms, 60 k-points, bands at 7 k-points): 8 s on 16 vCPUs (AMD EPYC).", "r²SCAN single point (22 atoms, 60 k-points): 12 s on 4 vCPUs (Intel Xeon).", "r²SCAN single point (22 atoms, 240 k-points): 4 s on 16 vCPUs (AMD EPYC).", "r²SCAN single point with band energies, 2 runs (22 atoms, 60 k-points): 8 s (bands at 37 k-points) and 9 s (bands at 150 k-points) on 16 vCPUs (Intel Xeon).", "r²SCAN+SOC single point with band energies (22 atoms, 60 k-points, with a search for the band edges over many further k-points): 17 s on 16 vCPUs (Intel Xeon).", "Together these used 13 vCPU-minutes.", "Of these, the runs added for a study of the band edges with spin–orbit coupling (methods run: r²SCAN, r²SCAN+SOC) used 11 vCPU-minutes.", "A calculation may also rest on runs that weren't added for it."]}}